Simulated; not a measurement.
{"formula": "CdZn3Te4", "space_group": "P-43m", "property": "point defect", "of": {"defect": "Cd on Zn's site"}, "method": {"name": "r²SCAN+rVV10 supercell at one k-point, searched from several starting structures in PBEsol, corrected for its size, and set against HSE06's band edges", "program": "VASP 6.6.1, with our DFT code for the band edges and the permittivity, and pydefect 0.10.1 for the correction", "known_error": "This sort of defect wasn't checked systematically, but donors' levels deeper than 0.1 eV were 0.4 eV from measured ones on average, and anion vacancies' 0.6 eV; formation energies were 0.5 eV off for Schottky and Frenkel pairs, nearly all in halides, and a like calculation of neutral oxygen vacancies was 0.8 eV off."}, "notes": ["Charges from +2 to −2 were calculated, in a supercell of 48 atoms whose images lie 10.7 Å apart. There, at one mean-value k-point, away from Γ, VASP relaxed eleven defect structures with PBEsol, and then, with r²SCAN+rVV10, the best at each charge that the defect held. A relaxation stops, often at its first step in the second functional, once it is predicted to gain under 4 meV more in the first or 8 meV in the second, and that gain is counted. One that runs out of steps may have up to 50 meV left. The size correction (after Kumagai and Oba) uses a static permittivity of 10.5.", "An electron that might trap itself beside it wasn't sought. Only the nearest neighbours are listed, so longer bonds may be left out.", "The remaining notes are on the crystal's structure and ground state.", "The gap in r²SCAN+rVV10 is typically 20 to 30% too narrow, by our tests.", "With spin–orbit coupling a gap in r²SCAN+rVV10 is usually too narrow, so it needn't be nearer the real one than the gap without."], "structure": {"cell": {"a": 6.192}, "sites": [["Cd", "1a", 0, 0, 0], ["Zn", "3c", 0, 0.5, 0.5], ["Te", "4e", 0.2598, 0.2598, 0.2598]], "relaxed_in": "r²SCAN+rVV10", "starting_structure": "an ordered model of a disordered alloy, made by putting other elements into a structure from the Materials Project or the Crystallography Open Database and relaxing it with the learned potential PET-OMat"}, "values": {"host_band_gap_eV": 2.04, "stable_charges": [0], "transition_levels": [], "formation_energy_with_fermi_level_at_valence_band_top_eV": {"0": 0.02}, "formation_energy_with_fermi_level_in_mid_gap_eV": 0.02, "growth_for_these_energies": {"favours_the_defect": "most", "chemical_potentials_from_elements_at_0_K_eV": {"Cd": 0.0, "Zn": -0.04}, "in_equilibrium_with": ["the phases into which the crystal would decompose, in its place", "solid CdTe from the Materials Project"]}}, "ground_state": {"method": "r²SCAN+rVV10", "program": "our DFT code", "energy_above_hull_meV_per_atom": 11, "magnetic_order": "none"}, "notes_on_the_results": {"notes": ["Aligned by the mean electrostatic potential, HSE06's valence-band top lies 0.25 eV below r²SCAN+rVV10's, and its conduction-band bottom 0.23 eV above r²SCAN+rVV10's, whose gap is 1.57 eV with the supercell's settings. These values leave out spin–orbit coupling, which narrows the ground state's gap by 0.27 eV. Unless it is said below, a deep level stays put while those edges move, so its depth changes by that edge's shift.", "The defect is neutral at every Fermi level, with no level in the gap.", "At a charge of 0, it has 4 Te at 2.79 Å, where Zn had 4 Te at 2.65 Å.", "These energies put the crystal 11 meV per atom above its competing phases of other formulas, which is within the functional's error, so it is taken as level with them, which narrows the chemical potentials' range or fixes them."]}, "run_times": {"this_property": ["Our DFT code, r²SCAN single point, 2 runs (8 atoms): 6 s (54 k-points) and 10 s (256 k-points) on 4 vCPUs (AMD EPYC).", "Our DFT code, r²SCAN single point with band energies, 3 runs (8 atoms): from 6 s (5×5×5 k-mesh, bands at 4 k-points) to 10 s (54 k-points, bands at 19 k-points) on 4 vCPUs (AMD EPYC), summing to 25 s.", "Our DFT code, HSE06 single point with band energies (8 atoms, 54 k-points, bands at 1 k-point): 18 s on 16 vCPUs (AMD EPYC).", "Our DFT code, r²SCAN DFPT Γ-point phonons, permittivity and Born charges with their ground state (8 atoms, 54 k-points, 6×6×6 k-mesh for the density and further k-points of its own for the field's response): 75 s on 4 vCPUs (AMD EPYC).", "pydefect, finite-size charge corrections, 10 runs: 1 to 2 s each on 4 vCPUs (AMD EPYC), summing to 11 s.", "Its runs, timed or not, include those on the perfect crystal, and any on an element, but not those behind its hull of competing phases."]}}